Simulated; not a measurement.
{"formula": "C26H20N4O18Tb2", "space_group": "P-1", "property": "effective masses", "method": {"name": "r²SCAN+rVV10 without spin–orbit coupling or phonons, as the bare bands' conductivity masses, averaged over each edge's carriers at 300 K", "program": "Our DFT code and BoltzTraP2 26.3.1"}, "notes": ["A carrier's mass is the harmonic mean over directions.", "The distance to the next band is the least at one k-point, among the states within 0.1 eV of the edge.", "A density-of-states mass gives the effective density of states at 300 K, and can lie under the conductivity mass where a band isn't parabolic.", "Real 4f levels, which are left out, can lie within the gap, and then take the place of a band edge.", "Values are capped at 50 mₑ. A heavier mass is only rough, and the interpolation's noise can make it far too light.", "Coordinates of k are in the reciprocal axes of the conventional cell.", "The remaining notes are on the crystal's structure and ground state.", "Tb is calculated as trivalent, with its 4f electrons held in the core, so their moment and levels are left out. Its PAW file is pslibrary's, regenerated with an added f projector that was set by agreement with VASP.", "Tb's filled 4f level can really lie above the anions' bands, and narrow the gap greatly.", "The gap in r²SCAN+rVV10 is usually too narrow, unless a real 4f level lies inside it."], "caution": "Some of these results are doubtful; see the notes after them.", "structure": {"cell": {"a": 8.231, "b": 9.695, "c": 9.79, "alpha": 101.66, "beta": 108.87, "gamma": 101.38}, "sites": [["N", "2i", 0.1344, 0.3326, 0.0051], ["N", "2i", 0.2678, 0.0587, 0.3441], ["H", "2i", 0.0557, 0.1208, 0.0129], ["H", "2i", 0.1467, 0.0188, 0.4917], ["H", "2i", 0.2064, 0.5398, 0.9819], ["H", "2i", 0.2173, 0.6457, 0.2163], ["H", "2i", 0.2541, 0.5975, 0.6902], ["H", "2i", 0.279, 0.7645, 0.774], ["H", "2i", 0.3498, 0.8216, 0.0944], ["H", "2i", 0.3773, 0.4653, 0.8216], ["H", "2i", 0.3788, 0.2035, 0.752], ["H", "2i", 0.3832, 0.0885, 0.1908], ["Tb", "2i", 0.0967, 0.3487, 0.3299], ["C", "2i", 0.0804, 0.7167, 0.429], ["C", "2i", 0.1324, 0.1901, 0.9685], ["C", "2i", 0.1726, 0.818, 0.3621], ["C", "2i", 0.191, 0.9671, 0.4073], ["C", "2i", 0.2075, 0.9805, 0.8344], ["C", "2i", 0.2204, 0.1413, 0.8783], ["C", "2i", 0.2207, 0.4306, 0.9532], ["C", "2i", 0.233, 0.7625, 0.2511], ["C", "2i", 0.311, 0.3859, 0.8637], ["C", "2i", 0.3125, 0.2407, 0.8254], ["C", "2i", 0.306, 0.8585, 0.1848], ["C", "2i", 0.3232, 0.0062, 0.2332], ["C", "2i", 0.4879, 0.5059, 0.576], ["O", "2i", 0.01, 0.7704, 0.5151], ["O", "2i", 0.0452, 0.3749, 0.0873], ["O", "2i", 0.0652, 0.8931, 0.8256], ["O", "2i", 0.0778, 0.5842, 0.3932], ["O", "2i", 0.2146, 0.6603, 0.7567], ["O", "2i", 0.2911, 0.2, 0.3898], ["O", "2i", 0.329, 0.4755, 0.5696], ["O", "2i", 0.3351, 0.9455, 0.8093], ["O", "2i", 0.3737, 0.4555, 0.3076]], "relaxed_in": "r²SCAN+rVV10", "starting_structure": "a measured one from the Crystallography Open Database"}, "values": {"electron_mass_mₑ": 8.4, "electron_masses_by_direction_mₑ": {"at 2° from b": 5.6, "at 5° from the normal to the bc plane": 11, "at 13° from c": 12}, "electron_density_of_states_mass_mₑ": 6.5, "effective_density_of_conduction_states_at_300_K_per_cm3": 4.2e+20, "conduction_bottom_at": "zone-boundary point k = (0.5, −0.5, 0)", "distance_to_the_next_conduction_band_eV": 0.0, "hole_mass_mₑ": 32, "hole_masses_by_direction_mₑ": {"at 9° from [011]": 19, "at 5° from [110]": 43, "at 16° from [101]": "over 50"}, "hole_density_of_states_mass_mₑ": 16, "effective_density_of_valence_states_at_300_K_per_cm3": 1.6e+21, "valence_top_at": "near k = (0.33, −0.17, 0.17)", "distance_to_the_next_valence_band_eV": 0.0}, "ground_state": {"method": "r²SCAN+rVV10", "program": "our DFT code", "energy_above_hull_meV_per_atom": 280, "magnetic_order_without_4f_moments": "none"}, "notes_on_the_results": {"notes": ["Holes, whose edge lies at a point near k = (0.33, −0.17, 0.17): 18.7 mₑ at 9° from [011], 43.4 at 5° from [110] and 62 at 16° from [101], with a harmonic mean of 32.4. Their density-of-states mass, with all bands and valleys, is 15.9 mₑ. At the edge's own wavevector, the next band lies 0.07 eV lower. Among the states within 0.1 eV of the edge, that vertical distance falls to zero.", "HSE06 puts the valence top at zone-boundary point k = (0.5, 0, 0), so the holes' masses may differ from these."], "on_the_method": {"known_error": "We have no test on bands as narrow as its electrons' and holes', whose masses depend strongly on the functional, and whose real carriers often hop as small polarons."}}, "run_times": {"this_property": ["Our DFT code, r²SCAN+rVV10 single point with band energies, 6 runs (70 atoms, 18 k-points): from 11 s (bands at 2 k-points) to 99 s (bands at 320 k-points) on 16 vCPUs (AMD EPYC), summing to 5.3 min.", "BoltzTraP2, band interpolation and Boltzmann transport (70 atoms, 14 bands, 301 irreducible k-points): 6 s on 4 vCPUs (AMD EPYC).", "Together these used 85 vCPU-minutes."]}}